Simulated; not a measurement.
{"molecule": "InMe2(SMe)", "what": "The cross section and rate for the ionisation of (methanethiolato)dimethylindium by electrons, with its polarisability, in the gas", "formula": "C3H9InS", "ligands": {"Me": "methyl", "SMe": "methanethiolato"}, "about": "Each species is calculated as one molecule in vacuum, in its lowest form found. Molecules are chosen to fill series, and some have never been made.", "series": ["The ions of MMe2(SMe), in the gas", "The ions of In(SMe)X2, in the gas", "The ions of InMe2X, in the gas", "The ions of InMe₃₋ₙ(SMe)ₙ, in the gas"], "method": {"structure": "The lowest form found of the neutral, a singlet, from starts that the learned potential OrbMol-v2 proposed. It was relaxed in ωB97X-D3(BJ), in PySCF.", "cross_section": "The binary-encounter-Bethe (BEB) model of Kim and Rudd (Phys. Rev. A 50, 3954), a formula with no fitted constant, on the binding and kinetic energies of Hartree–Fock orbitals from PySCF 2.15.1. Those are in def2-TZVP. The level with the largest share (96%) of the orbital that ωB97X-D3(BJ)'s ion lacks is moved to ωB97M-V's vertical ionisation energy, as is any that lies above that, and the others keep Hartree–Fock's energies, which are often too deep. The rates depend strongly on those levels, so they're rougher than the peak. It's the total over all the ions that a collision gives, but leaves out excitation followed by autoionisation. Orbitals of like energies are listed together. Atoms beyond Ne have that basis uncontracted, and SBKJC core potentials, after Huo and Kim (Chem. Phys. Lett. 319, 576). Ionisation from those cores is left out.", "on_G₀W₀'s_levels": "The same sum, on ωB97X-D3(BJ)'s orbitals in that basis, with their binding energies from PySCF's G₀W₀ (density-fitted, by analytic continuation), and with no level moved. Each estimates a band of the photoelectron spectrum, without spin–orbit coupling, though beyond about 20 eV a real band often breaks up into satellites. Levels that DFT puts deeper than 40 eV only keep DFT's energies, and are marked so. A level's make-up is Löwdin's, in the free atoms' orbitals.", "dipole_and_polarisability": "ωB97M-V without its VV10 term, in PySCF, with all electrons in x2c-TZVPPall and diffuse functions. The polarisability is the electronic part alone, from the dipole in small static fields."}, "checks_against_measurements": ["On 13 measured peak cross sections of main-group molecules (etchants, CO2 and halides of Si, Ga, Ge and Sn), BEB on Hartree–Fock's levels is off by a mean of 1.54 Å² (20.6%), and it misses the limits that were set beforehand (20% in values, 50% in their differences, and 85% of those with the right sign). Its mean signed error is -9.8%, and its largest is 3.71 Å². Its differences between related molecules are 38% off, and 10 of the 11 that are clearly not zero have the right sign. On those 13, BEB on G₀W₀'s levels is off by 22.7%, and misses the limits too. On 7 more (alcohols, oxides of nitrogen and C2H2), which are too few to judge, the two are off by 12.5% and 20.6%, or 16.1% and 19.5% with a rough value for SiMe4.", "The rates, and the cross sections away from the peak, aren't checked.", "On 240 measured photoelectron bands up to 20 eV, of 50 small closed-shell molecules with no metal (matched in order), G₀W₀ is off by a mean of 0.24 eV (1.6%) and at most 1.0 eV, which passes the limit of 3% that was set beforehand. On 58 measured first bands of closed shells, many with heavy atoms, G₀W₀ is off by a mean of 0.15 eV (1.3%) and at most 0.5 eV, which passes the limit of 3% that was set beforehand. Radicals' aren't checked.", "On 16 measured polarisabilities (of hydrides, halides, three metallocenes and OsO4), ωB97M-V is off by a mean of 0.31 Å³ (3.6%), which passes the limit of 6% that was set beforehand, as do its trends. It had no case like this one, so this counts as unchecked."], "vertical_ionisation_energy_eV": {"ωB97M-V": 8.55, "PBE0-D3(BJ)": 8.45, "r²SCAN-D4": 8.43, "B2GP-PLYP-D3(BJ)": 8.5, "CCSD(T)": 8.62}, "Hartree–Fock_orbitals_[binding_eV,kinetic_eV,electrons]": [[9.1, 19.5, 2, "moved to the ionisation energy"], [9.6, 25.5, 2], [10.2, 31.1, 2], [12.5, 25.1, 2], [13.8, 24.5, 2], [14.8, 25.8, 8], [15.8, 24.3, 4], [22.2, 25.0, 2], [24.7, 41.1, 4], [27.1, 54.4, 2], [27.7, 119.4, 6], [28.0, 109.0, 2], [28.2, 90.4, 2], [97.1, 89.6, 6], [144.4, 59.7, 2], [305.4, 436.0, 6]], "BEB_cross_section_Å²": {"10 eV": 0.432, "12 eV": 1.5, "15 eV": 3.26, "20 eV": 7.14, "30 eV": 12.2, "50 eV": 16.2, "70 eV": 16.9, "100 eV": 16.3, "200 eV": 12.8, "500 eV": 7.53, "1000 eV": 4.58}, "its_peak": {"eV": 70, "Å²": 16.9}, "BEB_rate_coefficient_for_Maxwellian_electrons_m³_per_s": {"kT = 2 eV": {"value": 7.3e-16, "with_the_methods'_highest_and_lowest_ionisation_energies": [7.1e-16, 7.6e-16]}, "kT = 3 eV": {"value": 4.9e-15, "with_the_methods'_highest_and_lowest_ionisation_energies": [4.8e-15, 5e-15]}, "kT = 5 eV": {"value": 2.7e-14, "with_the_methods'_highest_and_lowest_ionisation_energies": [2.7e-14, 2.8e-14]}, "kT = 10 eV": {"value": 1.3e-13, "with_the_methods'_highest_and_lowest_ionisation_energies": [1.3e-13, 1.3e-13]}}, "on_G₀W₀'s_levels": {"G₀W₀_levels_[binding_eV,kinetic_eV,electrons,make-up]": [[8.7, 20.1, 2, "86% S 3p"], [9.2, 26.4, 2, "64% S 3p"], [9.7, 32.4, 2, "75% C 2p"], [11.9, 25.9, 2, "38% S 3p, 37% C 2p"], [13.2, 25.9, 2, "49% C 2p, 23% In 5s"], [13.9, 26.3, 8, "58% C 2p, 36% H 1s"], [14.7, 24.3, 4, "54% C 2p, 30% H 1s"], [19.5, 27.6, 2, "40% S 3s"], [21.7, 45.5, 4, "44% C 2s, 36% H 1s"], [23.7, 85.2, 2, "60% In 4d"], [24.1, 54.9, 2, "36% In 4d, 25% S 3s"], [24.1, 120.8, 4, "100% In 4d"], [24.2, 106.7, 4, "86% In 4d"], [84.9, 89.9, 6, "100% In 4p", "DFT's"], [128.0, 60.5, 2, "99% In 4s", "DFT's"], [279.5, 435.6, 6, "99% C 1s", "DFT's"]], "BEB_cross_section_Å²": {"10 eV": 0.486, "12 eV": 1.63, "15 eV": 3.81, "20 eV": 8.08, "30 eV": 13.8, "50 eV": 18.0, "70 eV": 18.7, "100 eV": 17.9, "200 eV": 14.0, "500 eV": 8.21, "1000 eV": 4.99}, "its_peak": {"eV": 68, "Å²": 18.7}, "BEB_rate_coefficient_for_Maxwellian_electrons_m³_per_s": {"kT = 2 eV": 8.1e-16, "kT = 3 eV": 5.5e-15, "kT = 5 eV": 3.1e-14, "kT = 10 eV": 1.4e-13}, "agreement": "Its first level, at 8.72 eV, is 2% above ωB97M-V's vertical ionisation energy. Its peak is 10% above that on Hartree–Fock's levels, and its rate at kT = 3 eV is 12% above theirs."}, "in_ωB97M-V": {"dipole_moment_D": 2.14, "mean_polarisability_Å³": 14.9}, "atoms_in_ωB97X-D3(BJ)_Å": "In 0.000 0.000 0.000; C 1.324 -1.183 -1.193; H 0.861 -2.159 -1.407; H 2.289 -1.354 -0.695; H 1.507 -0.683 -2.157; C 0.210 0.785 1.975; H 1.264 0.843 2.284; H -0.324 0.135 2.686; H -0.238 1.788 2.033; C -1.853 -0.328 -2.669; S -2.066 0.502 -1.066; H -1.018 0.102 -3.239; H -2.776 -0.184 -3.248; H -1.686 -1.407 -2.549", "run_times": ["ωB97X-D3(BJ) relaxations of a neutral species, with its vibrations, and its single points in four functionals and with spin–orbit coupling, and its ions at that structure, its Hartree–Fock orbitals and its dipole in small fields, in PySCF (14 atoms): 366 s on 8 vCPUs (AMD EPYC).", "ωB97X-D3(BJ) single points of a neutral and its cation, with the neutral's Hartree–Fock orbitals and G0W0 levels, in PySCF (14 atoms): 124 s on 4 vCPUs (AMD EPYC)."]}